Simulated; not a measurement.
{"series": "Core levels after adsorption of water and the alcohols, ROH, on Si(100)-(2×1), with one OH and one H on each dimer, and every OH on the same side of the row", "what_changes": "the group R", "about": "These values are gathered from the members' own records, and the series may have further members that aren't given here. A pair of members is compared in the methods that have both. The methods disagree on it if two put it in opposite orders, each by more than any stated margin, and it's otherwise too close to tell if one is within that margin. Signs are counted likewise. A percentage is null where the mean size is within the margin. Agreement between methods doesn't show that they're right.", "quantities": [{"quantity": "O 1s binding energy from the clean face's vacuum level, in eV", "methods_and_checks": ["Plane-wave PAW DFT in VASP 6.6.1, as the difference of total energies with and without a core hole, corrected on a surface for the hole's periodic images. Each functional takes the same structure, which r²SCAN+rVV10 in our DFT code relaxed, mostly from a learned potential's proposal. Each element's binding energies are tied to one measured line, so the functionals' agreement on their size shows little, and it's their changes between members that test them. The runs have a frozen core, and on our test molecules r²SCAN's 2p shifts of Al, Si, P and S were on average 6 to 7% larger than all-electron PySCF's, by up to 0.6 eV, and some metals' were off by as large a share or more. A small shift whose initial- and final-state parts nearly cancel can be off by a larger one. A member with unlike atoms of an element gives the sort that its note names. Unless the quantity names an element, that atom can be of another element from one member to the next, as the one that binds comes first. Outside metals each face has its own zero, its vacuum level, so a change of binding energy between faces includes that of their potentials, and spectra wouldn't show it as it stands. Members can differ in their site and coverage, and their own records have the known errors."], "members": [{"member": "MeOH", "note": "1s of O in MeOH (which has no bond to the surface), bonded to H and C", "r²SCAN": 537.36, "HSE06": 537.35, "PBEsol": 537.4}, {"member": "EtOH", "note": "1s of O in EtOH (which has no bond to the surface), bonded to H and C", "r²SCAN": 537.14, "HSE06": 537.13, "PBEsol": 537.17}, {"member": "iPrOH", "note": "1s of O in iPrOH (which has no bond to the surface), bonded to H and C", "r²SCAN": 536.99, "HSE06": 536.99, "PBEsol": 537.03}], "agreement": {"margin": 0.1, "all methods": {"on_each_member's_sign": {"agree": 3, "disagree": 0}, "on_each_pair's_order": {"agree": 3, "disagree": 0}}, "HSE06 against r²SCAN": {"on_each_member's_sign": {"agree": 3, "disagree": 0}, "on_each_pair's_order": {"agree": 3, "disagree": 0}, "mean_difference": -0.00667, "mean_absolute_difference_as_percent_of_the_mean_size": 0.0, "mean_absolute_difference_in_changes_between_members_as_percent_of_their_mean_size": 2.7}, "PBEsol against r²SCAN": {"on_each_member's_sign": {"agree": 3, "disagree": 0}, "on_each_pair's_order": {"agree": 3, "disagree": 0}, "mean_difference": 0.0367, "mean_absolute_difference_as_percent_of_the_mean_size": 0.0, "mean_absolute_difference_in_changes_between_members_as_percent_of_their_mean_size": 2.7}}}, {"quantity": "shift of the named atom's line from the free molecule's, in eV", "methods_and_checks": ["Plane-wave PAW DFT in VASP 6.6.1, as the difference of total energies with and without a core hole, corrected on a surface for the hole's periodic images. Each functional takes the same structure, which r²SCAN+rVV10 in our DFT code relaxed, mostly from a learned potential's proposal. Each element's binding energies are tied to one measured line, so the functionals' agreement on their size shows little, and it's their changes between members that test them. The runs have a frozen core, and on our test molecules r²SCAN's 2p shifts of Al, Si, P and S were on average 6 to 7% larger than all-electron PySCF's, by up to 0.6 eV, and some metals' were off by as large a share or more. A small shift whose initial- and final-state parts nearly cancel can be off by a larger one. A member with unlike atoms of an element gives the sort that its note names. Unless the quantity names an element, that atom can be of another element from one member to the next, as the one that binds comes first. Outside metals each face has its own zero, its vacuum level, so a change of binding energy between faces includes that of their potentials, and spectra wouldn't show it as it stands. Members can differ in their site and coverage, and their own records have the known errors."], "members": [{"member": "MeOH", "note": "1s of O in MeOH (which has no bond to the surface), bonded to H and C; counted from free MeOH's O bonded to H and C", "r²SCAN": -1.74, "HSE06": -1.75, "PBEsol": -1.78}, {"member": "EtOH", "note": "1s of O in EtOH (which has no bond to the surface), bonded to H and C; counted from free EtOH's O bonded to H and C", "r²SCAN": -1.63, "HSE06": -1.63, "PBEsol": -1.66}, {"member": "iPrOH", "note": "1s of O in iPrOH (which has no bond to the surface), bonded to H and C; counted from free iPrOH's O bonded to H and C", "r²SCAN": -1.5, "HSE06": -1.51, "PBEsol": -1.53}], "agreement": {"margin": 0.1, "all methods": {"on_each_member's_sign": {"agree": 3, "disagree": 0}, "on_each_pair's_order": {"agree": 3, "disagree": 0}}, "HSE06 against r²SCAN": {"on_each_member's_sign": {"agree": 3, "disagree": 0}, "on_each_pair's_order": {"agree": 3, "disagree": 0}, "mean_difference": -0.00667, "mean_absolute_difference_as_percent_of_the_mean_size": 0.4, "mean_absolute_difference_in_changes_between_members_as_percent_of_their_mean_size": 4.2}, "PBEsol against r²SCAN": {"on_each_member's_sign": {"agree": 3, "disagree": 0}, "on_each_pair's_order": {"agree": 3, "disagree": 0}, "mean_difference": -0.0333, "mean_absolute_difference_as_percent_of_the_mean_size": 2.1, "mean_absolute_difference_in_changes_between_members_as_percent_of_their_mean_size": 4.2}}}, {"quantity": "C 1s binding energy from the clean face's vacuum level, in eV", "methods_and_checks": ["Plane-wave PAW DFT in VASP 6.6.1, as the difference of total energies with and without a core hole, corrected on a surface for the hole's periodic images. Each functional takes the same structure, which r²SCAN+rVV10 in our DFT code relaxed, mostly from a learned potential's proposal. Each element's binding energies are tied to one measured line, so the functionals' agreement on their size shows little, and it's their changes between members that test them. The runs have a frozen core, and on our test molecules r²SCAN's 2p shifts of Al, Si, P and S were on average 6 to 7% larger than all-electron PySCF's, by up to 0.6 eV, and some metals' were off by as large a share or more. A small shift whose initial- and final-state parts nearly cancel can be off by a larger one. A member with unlike atoms of an element gives the sort that its note names. Unless the quantity names an element, that atom can be of another element from one member to the next, as the one that binds comes first. Outside metals each face has its own zero, its vacuum level, so a change of binding energy between faces includes that of their potentials, and spectra wouldn't show it as it stands. Members can differ in their site and coverage, and their own records have the known errors."], "members": [{"member": "MeOH", "note": "1s of C in MeOH (which has no bond to the surface), bonded to 3 H and O", "r²SCAN": 290.87, "HSE06": 290.89, "PBEsol": 290.78}, {"member": "EtOH", "note": "1s of C in EtOH (which has no bond to the surface), bonded to 2 H, O and C", "r²SCAN": 290.87, "HSE06": 290.91, "PBEsol": 290.82}, {"member": "iPrOH", "note": "1s of C in iPrOH (which has no bond to the surface), bonded to H, O and 2 C", "r²SCAN": 290.94, "HSE06": 291.0, "PBEsol": 290.94}], "agreement": {"margin": 0.1, "all methods": {"on_each_member's_sign": {"agree": 3, "disagree": 0}, "on_each_pair's_order": {"agree": 0, "disagree": 0, "too_close_to_tell": 3}}, "HSE06 against r²SCAN": {"on_each_member's_sign": {"agree": 3, "disagree": 0}, "on_each_pair's_order": {"agree": 0, "disagree": 0, "too_close_to_tell": 3}, "mean_difference": 0.04, "mean_absolute_difference_as_percent_of_the_mean_size": 0.0, "mean_absolute_difference_in_changes_between_members_as_percent_of_their_mean_size": null}, "PBEsol against r²SCAN": {"on_each_member's_sign": {"agree": 3, "disagree": 0}, "on_each_pair's_order": {"agree": 0, "disagree": 0, "too_close_to_tell": 3}, "mean_difference": -0.0467, "mean_absolute_difference_as_percent_of_the_mean_size": 0.0, "mean_absolute_difference_in_changes_between_members_as_percent_of_their_mean_size": null}}}]}